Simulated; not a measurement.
{"formula": "Ce2(C3H2O6)3·6H2O", "space_group": "R32", "property": "magnetic ground state among collinear orders", "method": {"name": "r²SCAN+rVV10", "program": "dft", "known_error": "On compounds of Ce, Yb and the actinides in our tests, it told rightly whether a magnet has a net moment or is an antiferromagnet in 29 of 41, and gave moments to 30 of 43 that have no magnetic order."}, "notes": ["The moments are spins alone, and a site's is that within a sphere whose radius is about 0.4 of its atom's shortest bond.", "r²SCAN leaves the 4f electron of trivalent Ce at the Fermi level, which can make an insulator a metal. A partly filled 4f shell has several states in r²SCAN, and a calculation can end in one that is up to 0.1 eV per atom above the lowest.", "The moment on Ce is the spin alone, without the orbital moment, which opposes the spin and is usually larger."], "caution": "Some of these results are doubtful; see the notes after them.", "values": {"magnetic_order": "antiferromagnetic", "kind_of_order_is_decided_in_this_method": false, "net_moment_μB_per_formula_unit": 0.0, "site_moments_μB": {"Ce": [0.95, -0.95]}, "list_of_orders": [{"order": "spins opposed in none of the Ce–Ce pairs at 6.16 Å and all at 7.10 Å", "energy_meV_per_magnetic_atom": -19.6}, {"order": "spins opposed in all of the Ce–Ce pairs at 6.16 Å and none at 7.10 Å", "energy_meV_per_magnetic_atom": -19.6}, {"order": "spins opposed in 2/3 of the Ce–Ce pairs at 6.16 Å and 1/3 at 7.10 Å", "energy_meV_per_magnetic_atom": -19.6}, {"order": "the ground state's order (spins opposed in all of the Ce–Ce pairs at 6.16 Å and all at 7.10 Å)", "energy_meV_per_magnetic_atom": -19.5}, {"order": "parallel spins", "energy_meV_per_magnetic_atom": 0}]}, "structure": {"cell": {"a": 9.699, "c": 20.828}, "sites": [["Ce", "6c", 0, 0, 0.2284], ["H", "18f", 0.0243, 0.8326, 0.6466], ["H", "18f", 0.0922, 0.8434, 0.8749], ["H", "18f", 0.0712, 0.5715, 0.785], ["C", "9d", 0.4625, 0, 0], ["C", "18f", 0.0198, 0.3082, 0.3923], ["O", "18f", 0.0084, 0.8267, 0.1451], ["O", "18f", 0.0356, 0.2744, 0.7606], ["O", "18f", 0.0568, 0.492, 0.2674], ["O", "18f", 0.058, 0.8577, 0.3187]], "relaxed_in": "r²SCAN+rVV10", "starting_structure": "a measured one from the Crystallography Open Database"}, "ground_state": {"method": "r²SCAN+rVV10", "program": "dft", "energy_above_hull_meV_per_atom": 72}, "notes_on_the_results": {"notes": ["By their coarse meshes of k-points, the list's energies can be several meV off.", "The magnetic order is undecided, since the states that were compared may fill their orbitals differently. The values are for the one that ends lowest. Spins are opposed in all of the Ce–Ce pairs at 6.16 Å and in all at 7.10 Å. The spins form alternating (101) layers, 3.6 to 4.2 Å apart. With its spins parallel, the net moment is 2.00 μB per formula unit, which counts the spin outside the spheres too.", "This is the lowest state found from nine collinear starts. The list's distances and energies, per Ce, are from rougher runs with fewer k-points, on the structure relaxed from parallel spins. With the full k-points, and relaxed only where that promised a gain, this state lies 18.1 meV per Ce below parallel spins. Relaxing this order promised next to no gain, so its structure is the one to which the parallel start relaxed. The order that is lowest in the list has no final run to set against this one, so the pattern of the opposed spins is in doubt. The list leaves out further states, from −19.5 up.", "In our runs on such 4f spins, the parallel order and the best opposed one mostly lie within a few meV, so a difference this large probably comes from another filling of the 4f orbitals. So the order is in doubt.", "Beside the open 4f shell of trivalent Ce, the gap in r²SCAN+rVV10 usually opens at the 4f levels, and one of this size was typically a third of HSE06's in our tests."]}}